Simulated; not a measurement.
{"formula": "CuVO3", "space_group": "Im-3", "property": "surface energy and work function", "of": {"face": "(1 1 0)", "terminations": ["half a plane of O, with 2 O at 0.60 Å and O at 0.94 Å beneath it as cut", "half a plane of O, with Cu2V2O2 at 1.01 Å beneath it as cut"]}, "method": {"name": "r²SCAN on a slab", "program": "dft"}, "notes": ["The cut leaves half of one plane on each side, and a face that ends in a whole plane can have very different values.", "The cut breaks 10.9 Cu–O (1.95 to 2.56 Å) and 10.9 V–O (1.90 Å) bonds per nm², besides 10.9 Cu–O (2.69 Å) contacts, for the two new faces together.", "The slab's two sides differ, so its energy and stress are their means, and any pair of numbers is in the order of the terminations.", "The slab is bare and stoichiometric. A learned potential (PET-OMat) chose its cut and starting positions, from which r²SCAN relaxed it, with its middle held.", "The remaining notes are on the crystal's structure and ground state.", "A real form can lie above another if it is made at high pressure or temperature. DFT can also misrank two forms, as r²SCAN puts rutile above anatase, and hcp Co above bcc.", "r²SCAN binds monovalent Cu in oxides too weakly against divalent Cu and the metal, by about 0.1 eV for each Cu atom in our test against measurement. So it makes Cu₂O unstable against CuO and Cu, though the real one is stable.", "Without a U, r²SCAN can turn an insulating oxide or halide with moments into a metal.", "r²SCAN can give a metal moments that are too large, or that the real one lacks, and can choose the wrong order."], "caution": "Some of these results are doubtful; see the notes after them.", "values": {"mean_surface_energy_J_per_m2": null, "work_function_eV": null}, "structure": {"cell": {"a": 7.217}, "sites": [["Cu", "2a", 0, 0, 0], ["Cu", "6b", 0, 0.5, 0.5], ["V", "8c", 0.25, 0.25, 0.25], ["O", "24g", 0, 0.1847, 0.3023]], "relaxed_in": "r²SCAN", "starting_structure": "a calculated one from the Materials Project", "slab": {"atoms": 60, "thickness_A": 15.3, "surface_cell": {"a": 6.25, "b": 6.25, "gamma": 109.5}}}, "ground_state": {"method": "r²SCAN", "program": "dft", "energy_above_hull_meV_per_atom": 76, "magnetic_order": "ferrimagnetic"}, "notes_on_the_results": {"notes": ["More than 3.5 Å below the face, neighbouring atoms move 0.7 Å against each other as the slab relaxes, so it may no longer be a piece of this crystal. So its figures are unreliable, and none is given as a value.", "The remaining notes are on the crystal's structure and ground state.", "The crystal lies 76 meV per atom above another structure of this formula, one from the Materials Project in space group R-3."], "on_the_method": {"known_error": "None applies, since it gives no value."}}, "run_times": {"this_property": ["The learned potential PET-OMat, first guess at the structure, which DFT may not use (20 atoms): 9 s on 4 vCPUs (Intel Xeon).", "The learned potential PET-OMat, screening and relaxations of candidate slabs, 4 runs: from 87 s (at most 96 atoms, 1 face) to 5.3 min (at most 140 atoms, 5 faces) on 16 vCPUs, summing to 13 min.", "r²SCAN relaxation in a fixed cell, 5 runs (spin-polarised, cell with vacuum): from 9.9 min (60 atoms, 36 k-points, 10 steps) to 17 min (60 atoms, 36 k-points, 12 steps) on 16 vCPUs, summing to 72 min.", "r²SCAN single point, 3 runs (spin-polarised, cell with vacuum): from 6.4 min (80 atoms, 54 k-points) to 8.8 min (100 atoms, 36 k-points) on 32 vCPUs (AMD EPYC), summing to 22 min.", "r²SCAN single point, 5 runs (spin-polarised): from 2.1 min (20 atoms, 1,053 k-points) to 9.2 min (60 atoms, 81 k-points, cell with vacuum) on 16 vCPUs (AMD EPYC), summing to 29 min.", "Together these used 42 vCPU-hours.", "These runs were for 5 cuts of its faces together."]}}